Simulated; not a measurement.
{"formula": "Rb3Fe2Se4", "space_group": "Pnma", "property": "electric field gradients and quadrupole couplings", "method": {"name": "r²SCAN+rVV10", "program": "dft", "known_error": "In our tests on 74 crystals, none a known magnet or with a U, 83 quadrupole couplings lay typically 10% from the measured ones, but small ones can be far off, and in four salts with nearly degenerate d orbitals Fe's Mössbauer splittings were mostly 1.6 to 3 times too large."}, "notes": ["The gradients are for atoms at rest. Vzz is the tensor's principal value of largest size. A coupling is the size of eQVzz/h, for the isotope's tabulated quadrupole moment Q (Stone, IAEA, INDC(NDS)-0833, 2021). A site's number counts its element's sites in the structure's order.", "The gradients are those of the magnetic state, whose order, uneven filling of the orbitals or slight distortion can give a site a gradient or an asymmetry that the structure's symmetry forbids. Where it makes a site's atoms differ, the largest is given. An NQR line leaves out the hyperfine field of that order, which would split it.", "The remaining notes are on the crystal's structure and ground state.", "Without a U, the gap in r²SCAN+rVV10 of a compound with moments on an open d shell can be several times too narrow.", "r²SCAN+rVV10 can choose the wrong magnetic order, or give one to a crystal that really has none."], "caution": "Some of these results are doubtful; see the notes after them.", "structure": {"cell": {"a": 7.687, "b": 11.221, "c": 12.447}, "sites": [["Rb", "4c", 0.0855, 0.25, 0.2326], ["Rb", "8d", 0.072, 0.0678, 0.8654], ["Fe", "8d", 0.0468, 0.1299, 0.5284], ["Se", "4c", 0.2948, 0.25, 0.4672], ["Se", "4c", 0.4109, 0.25, 0.8347], ["Se", "8d", 0.1503, 0.5561, 0.6074]], "relaxed_in": "r²SCAN+rVV10", "starting_structure": "a measured one from the Crystallography Open Database"}, "values": {"sites": {"Rb1": {"Vzz_1e21_V_per_m2": -4.17, "asymmetry": 0.28, "Vzz_axis": "along c", "isotope": "87Rb", "quadrupole_coupling_size_MHz": 13.5, "highest_NQR_line_MHz": 6.81}, "Rb2": {"Vzz_1e21_V_per_m2": -2.2, "asymmetry": 0.84, "Vzz_axis": "at 35° to its shortest bond (to Se)", "isotope": "87Rb", "quadrupole_coupling_size_MHz": 7.11, "highest_NQR_line_MHz": 3.95}, "Fe": {"Vzz_1e21_V_per_m2": 7.56, "asymmetry": 0.52}, "Se1": {"Vzz_1e21_V_per_m2": -8.45, "asymmetry": 0.18}, "Se2": {"Vzz_1e21_V_per_m2": -7.58, "asymmetry": 0.27}, "Se3": {"Vzz_1e21_V_per_m2": -7.51, "asymmetry": 0.22}}}, "ground_state": {"method": "r²SCAN+rVV10", "program": "dft", "energy_above_hull_meV_per_atom": 0, "magnetic_order": "antiferromagnetic"}, "notes_on_the_results": {"notes": ["Where the asymmetry is near 1, Vzz's sign and axis say little."]}, "run_times": {"this_property": ["r²SCAN+rVV10 single point with electric field gradients (36 atoms, 54 k-points, spin-polarised): 3.6 min on 16 vCPUs (AMD EPYC)."]}}